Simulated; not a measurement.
{"property": "migration barrier, by several methods", "host": "In2O3", "host_structure": "bixbyite", "defect": "interstitial Si", "charge": 4, "unpaired_electrons": 0, "definition": "The highest point of the lowest path that was found on which the guest can travel without end in at least one direction, counted from the defect's lowest form (a form is a relaxed local minimum), at a fixed charge and spin. As for diffusion in equilibrium, the path needn't pass through that form, though a guest that starts there has to get out of it first. The guest may take a host atom's site while that atom stays beside it (within 3.3 Å for the lowest form, unless the path has a lower one, and about 4.7 Å on the way, or 0.3 Å more in the larger cell). It leaves out the energy to form the defect, and any trapping at others. That path is r²SCAN's, for travel in all three dimensions. A rough first look in r²SCAN tried the charges +4, +2 and 0, and set aside +2 and 0, for which it had no lowest form that held its carriers. This one was taken as the only one left. It needn't be the stable one at a given Fermi level.", "in_every_method": "The structures are r²SCAN's, in fixed supercells on the host's r²SCAN lattice, and the other methods' values are at those. A method shares the doubts of those that it builds on. There is no zero-point, thermal or spin–orbit term, and the two functionals have no added dispersion term. The values are for supercells with no spin polarisation, and a state with opposite moments on two parts of the defect can be lower. A charged cell has a uniform background, and no correction, which would nearly cancel in a barrier.", "check_against_measurements": "The only measured barriers of interstitials in oxides were of H, Li and He in TiO₂, SnO₂ and In₂O₃. The methods agreed far better with each other than with those. The search can miss a lower form or path, which no later method would mend, and a measured barrier can include trapping or be along a harder direction.", "methods": [{"method": "r²SCAN", "program": "dft", "how": "Plane-wave PAW DFT, on the host's r²SCAN lattice, with the supercell fixed and all atoms free. Forms were relaxed from many starts and joined by climbing-image elastic bands, in r²SCAN at 420 eV, in 80 sites with one mean-value k-point. The search then went on from its low forms and hops in 320 sites with one mean-value k-point. In all it took 149 relaxations and 132 bands in r²SCAN. r²SCAN's barrier is from single points on the deciding structures, at 520 eV with 2×2×2 k-points. Those runs were made earlier, and aren't among the times below.", "known_error": "It missed 5 measured barriers in oxides by 0.42 eV on average (at worst 1.16 too low).", "barrier_eV": 2.34}, {"method": "HSE06", "program": "dft", "how": "r²SCAN's value, plus the change from r²SCAN to HSE06 in self-consistent single points, in 80 sites at 520 eV with one mean-value k-point.", "known_error": "It missed 5 measured barriers in oxides by 0.44 eV on average (at worst 1.17 too low).", "barrier_eV": 2.54}, {"method": "RPA+ on r²SCAN's orbitals", "program": "dft", "how": "r²SCAN's value, plus the change from r²SCAN to exact exchange with random-phase correlation and a local short-range correction, evaluated once on r²SCAN's orbitals. That is for the whole cell of 80 sites at 500 eV, without the cores' correlation, at the one k-point (½, ½, 0).", "known_error": "It missed 5 measured barriers in oxides by 0.47 eV on average (at worst 1.16 too low). Another k-point moved its change by up to 0.24 eV in a test with a small gap, and by 0.03 or less in four others.", "barrier_eV": 2.35, "each_run_with_its_scf": ["19.2 minutes on 32 vCPUs, with 20 GiB", "21.4 minutes on 32 vCPUs, with 20 GiB"]}, {"method": "RPA+ on HSE06's orbitals", "program": "dft", "how": "HSE06's value, plus the change from HSE06 to exact exchange with random-phase correlation and a local short-range correction, evaluated once on HSE06's orbitals. That is for the whole cell of 80 sites at 500 eV, without the cores' correlation, at the one k-point (½, ½, 0).", "known_error": "It missed 5 measured barriers in oxides by 0.47 eV on average (at worst 1.16 too low). Other k-points moved its change by up to 0.05 eV in five hops in Si and Ge.", "barrier_eV": 2.41, "each_run_with_its_scf": ["24.2 minutes on 32 vCPUs, with 29 GiB", "24.3 minutes on 32 vCPUs, with 29 GiB"]}, {"method": "CCSD(T) embedded in RPA+", "program": "dft", "how": "The value in RPA+ on HSE06's orbitals, plus the change when coupled cluster with singles, doubles and perturbative triples replaces it for a region around the defect, in the same cell and at the same k-point. It keeps about 8 to 11 virtual natural orbitals for each occupied one, with an MP2 correction for more. The rest of the crystal stays in RPA+.", "known_error": "It missed 5 measured barriers in oxides by 0.46 eV on average (at worst 1.13 too low). A larger region or more virtual orbitals moved it by up to 0.03 eV in five simple closed-shell hops.", "why_null": "It wasn't run, since a region of whole shells, with all the nearest neighbours of the atoms that change, would have over about 48 occupied orbitals, the limit that was set for these machines' memory.", "barrier_eV": null}], "structures": {"about": "r²SCAN's places in the smaller cell, in Å, of the atoms near the change, at the minimum and then at the saddle, where like atoms are paired by nearness. The saddle needn't lie beside the minimum, so the arrows needn't show a single hop, and an atom's periodic image may be nearer to the guest than the place that is shown.", "unit_cell_ang": [[10.157, 0.0, 0.0], [0.0, 10.157, 0.0], [0.0, 0.0, 10.157]], "supercell_ang": [[0.0, 10.157, 0.0], [10.157, 0.0, 0.0], [0.0, 0.0, -10.157]], "atoms": ["Si 0.00 0.00 0.00 → -1.12 0.31 0.15", "O -0.92 1.01 0.92 → -1.26 1.53 1.30", "O 0.92 -1.01 0.92 → 1.24 -1.40 1.52", "O 0.99 0.88 -0.93 → 0.35 0.82 -0.50", "O -1.54 -1.40 1.87 → -1.46 -0.88 1.38", "In -2.81 -0.13 0.61 → -3.61 -0.50 1.02", "O -0.98 -0.88 -0.93 → -1.28 -0.86 -1.03", "O -3.96 1.02 1.91 → -4.14 1.17 2.03", "O -3.86 -1.50 -0.52 → -4.04 -1.63 -0.62", "In 0.38 2.79 0.58 → 0.35 2.75 0.58", "In -0.37 -2.79 0.58 → -0.26 -2.61 0.49", "In -2.56 -2.92 3.06 → -2.58 -3.01 3.13", "O -3.52 1.29 -0.89 → -3.29 1.11 -0.65", "In 2.81 0.13 0.61 → 2.64 -0.01 0.58", "In 2.73 -2.31 3.20 → 2.55 -2.25 3.09", "In 0.00 0.00 2.81 → 0.16 0.09 2.80", "In 0.00 0.00 -2.77 → -0.04 -0.01 -2.56", "In -2.72 2.31 3.20 → -2.58 2.27 3.07", "In 2.56 2.24 -2.10 → 2.65 2.28 -2.08", "O 3.96 -1.01 1.91 → 4.27 -0.94 1.74", "O 1.54 1.40 1.87 → 1.61 1.39 1.88", "O 1.19 -1.04 4.10 → 1.15 -0.97 4.28", "O 1.23 1.46 -3.68 → 1.22 1.46 -3.47", "O -1.17 -4.21 1.88 → -1.12 -3.95 1.89", "O -1.21 3.68 -0.43 → -1.20 3.76 -0.45", "O 1.57 3.69 -0.93 → 1.58 3.64 -0.92", "O -1.19 1.04 4.10 → -1.10 1.02 4.15", "O -3.50 -1.34 4.12 → -3.41 -1.25 3.87", "O 3.87 1.50 -0.52 → 3.88 1.40 -0.50", "O 1.21 -3.68 -0.43 → 1.22 -3.70 -0.47", "In -5.43 -2.58 0.47 → -5.57 -2.71 0.42", "In -5.08 0.00 3.44 → -5.17 0.07 3.55", "O -3.89 -3.65 1.47 → -3.88 -3.57 1.46", "O 3.52 -1.29 -0.89 → 3.41 -1.34 -0.92", "In -5.08 0.00 -1.76 → -5.09 -0.06 -1.77", "O -3.51 3.73 1.91 → -3.48 3.82 1.92", "O 3.51 -3.73 1.91 → 3.48 -3.75 1.93", "O 1.59 -1.34 -3.26 → 1.54 -1.34 -3.15"]}, "run_times": ["r²SCAN single point, in the DFT code, 2 runs (81 atoms): 8 to 9 s each on 16 vCPUs (AMD EPYC).", "HSE06 single point, in the DFT code, 2 runs (81 atoms): 38 to 44 s each on 16 vCPUs (AMD EPYC).", "RPA+ single point on r²SCAN's orbitals, in the DFT code, 2 runs (81 atoms): 1,152 to 1,285 s each on 32 vCPUs (AMD EPYC).", "RPA+ single point on HSE06's orbitals, in the DFT code, 2 runs (81 atoms): 1,454 to 1,459 s each on 32 vCPUs (AMD EPYC)."]}